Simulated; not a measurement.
{"formula": "NiRhPt", "space_group": "I4mm", "property": "plasma frequency and Fermi velocity", "method": {"name": "r²SCAN", "program": "The DFT code and BoltzTraP2 26.3.1", "known_error": "In our tests on 28 metals, its plasma frequencies missed the measured ones by 13% in the median and were mostly too high, most of all in the magnets Fe and FeSn, at 1.7 and 2.6 times the measured."}, "notes": ["BoltzTraP2 interpolated the bands from 456 irreducible k-points. The sums over the Fermi surface are at 300 K, without spin–orbit coupling. The plasma frequency is Drude's, unscreened. All electrons are taken to have one mean free path λ, which isn't calculated. Correlations that make electrons heavier are left out.", "These are the figures of the magnetic order that is given, and can change much with that order.", "The remaining notes are on the crystal's structure and ground state.", "The magnetic orders were compared without spin–orbit coupling, which is strong on Rh, and can change which is lowest.", "r²SCAN can give a metal moments that are too large, or that the real one lacks, and can choose the wrong order."], "structure": {"cell": {"a": 2.691, "c": 11.129}, "sites": [["Ni", "2a", 0, 0, 0], ["Rh", "2a", 0, 0, 0.3458], ["Pt", "2a", 0, 0, 0.6642]], "relaxed_in": "r²SCAN", "starting_structure": "a calculated one from the Alexandria database"}, "values": {"plasma_frequency_eV": 6.82, "rms_fermi_velocity_1e5_m_per_s": 5.02, "resistivity_times_mean_free_path_1e-16_ohm_m2": 6.16, "lowest_plasma_frequency_eV": 5.7, "highest_plasma_frequency_eV": 7.32, "resistivity_times_mean_free_path_along_best_axis_1e-16_ohm_m2": 5.12, "resistivity_times_mean_free_path_along_worst_axis_1e-16_ohm_m2": 10.3, "spin_polarisation_of_current_percent": 16}, "ground_state": {"method": "r²SCAN", "program": "dft", "energy_above_hull_meV_per_atom": 38, "magnetic_order": "ferromagnetic"}, "notes_on_the_results": {"notes": ["The plasma frequency is 7.32 eV in the ab plane and 5.70 along c, with a root mean square of 6.82.", "The resistivity times λ is 5.12 × 10⁻¹⁶ Ω m² in the ab plane and 10.3 along c, with a harmonic mean of 6.16.", "The mean plasma frequency is 5.19 eV for the majority spin and 4.42 eV for the minority spin, which add in squares. In these sums the two spins have 0.23 and 0.73 states per eV and atom, with root-mean-square velocities of 7.85 and 3.72 × 10⁵ m/s. With one relaxation time, the current's spin polarisation is 16%, in favour of the majority spin."]}, "run_times": {"this_property": ["r²SCAN single point with band energies, 2 runs (3 atoms, 5,400 k-points, spin-polarised): 65 s (bands at 161 k-points) and 92 s (bands at 320 k-points) on 4 vCPUs (Intel Xeon).", "r²SCAN single point with band energies (3 atoms, 5,400 k-points, bands at 456 k-points, spin-polarised): 24 s on 16 vCPUs (Intel Xeon).", "BoltzTraP2, band interpolation and Boltzmann transport, 2 runs (3 atoms, 16 bands): 22 s (161 irreducible k-points) and 30 s (456 irreducible k-points) on 4 vCPUs (AMD EPYC).", "Together these used 20 vCPU-minutes."]}}